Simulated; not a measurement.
{"formula": "Sc3Cu4Ge4", "space_group": "Immm", "property": "electron–phonon coupling and superconductivity", "method": {"name": "Harmonic phonons and their coupling to the electrons by linear response in r²SCAN, without spin–orbit coupling, and then the isotropic Eliashberg equations, with an assumed μ* of 0.13, the conventional value (arXiv:cond-mat/9604124), which we take at the phonons' root mean square energy", "program": "dft", "known_error": "In our tests on 39 superconductors it gave 0.3 to 5.5 times the measured transition temperature, and typically 1.3 times, on 20 its λ was typically 1.5 times the value inferred from experiment, and a few metals that hardly superconduct, or don't, got transitions of up to 12 K."}, "notes": ["The mesh of phonons stands for a supercell 12 Å wide. The electrons' smearing of 0.4 eV, with which the phonons were calculated, can hide a weak charge-density wave. For the sums over the Fermi surface, the phonons and their coupling were interpolated onto a much denser mesh.", "A transition temperature of zero means that none was found down to 0.1 K."], "structure": {"cell": {"a": 4.002, "b": 6.508, "c": 13.292}, "sites": [["Sc", "2a", 0, 0, 0], ["Sc", "4j", 0.5, 0, 0.3727], ["Cu", "8l", 0, 0.3064, 0.3281], ["Ge", "4h", 0, 0.1932, 0.5], ["Ge", "4i", 0, 0, 0.2169]], "relaxed_in": "r²SCAN", "starting_structure": "a calculated one from the Materials Project"}, "values": {"electron_phonon_coupling_lambda": 0.17, "lambda_by_the_element_that_moves": {"Sc": 0.04, "Cu": 0.07, "Ge": 0.06}, "three_lowest_branches_share_of_lambda_percent": 21, "most_strongly_coupled_share_of_the_zone_that_gives_half_of_lambda_percent": 30, "superconducting_temperature_K": 0.0, "superconducting_temperature_at_other_mu_star_K": {"0.10": 0, "0.16": 0}, "superconducting_temperature_anisotropic_K": 0.0, "sommerfeld_coefficient_with_phonon_enhancement_mJ_per_K2_per_mol_of_formula_units": 5.9, "states_of_both_spins_at_fermi_level_per_eV_per_atom": 0.19, "plasma_energy_eV": 3.1, "root_mean_square_fermi_speed_1e6_m_per_s": 0.56, "coupling_weighted_logarithmic_mean_phonon_energy_meV": 16, "coupling_weighted_root_mean_square_phonon_energy_meV": 20, "lambda_times_mean_square_phonon_energy_meV2": 72, "phonon_energy_below_which_half_of_lambda_lies_meV": 19, "highest_phonon_energy_meV": 35}, "ground_state": {"method": "r²SCAN", "program": "dft", "energy_above_hull_meV_per_atom": 0, "magnetic_order": "none"}, "notes_on_the_results": {"notes": ["With an eighth of the points on the mesh for the Fermi surface, λ comes out 1% higher. The density of states on the mesh for the Fermi surface is 4% above the converged one, so λ is probably about as much too high. The figure that is given for the states at the Fermi level is the converged one, and not the mesh's. The phonons' own mesh wasn't refined. The phonons were calculated directly at none of the wavevectors that would double the primitive cell, so an instability there could be missed."]}, "run_times": {"this_property": ["r²SCAN single point, 2 runs (11 atoms): 4 s (48 k-points) and 30 s (480 k-points) on 4 vCPUs (Intel Xeon 6975P-C).", "r²SCAN relaxation (11 atoms, 243 k-points, 2 steps): 16 s on 4 vCPUs (Intel Xeon 6975P-C).", "r²SCAN DFPT electron–phonon coupling with its ground state, Boltzmann resistivity and Eliashberg equations (11 atoms, 243 k-points, 9-point q-mesh, 4,608-point fine k- and q-mesh): 44 min on 60 vCPUs (AMD EPYC).", "Together these used 44 vCPU-hours."]}}